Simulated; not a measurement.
{"formula": "ZnCr2S4", "space_group": "Fd-3m", "property": "relaxed structure and ground state", "method": {"name": "OFR2", "program": "VASP 6.6.1", "in_general": "The crystal is relaxed with density functional theory in VASP, a plane-wave PAW code, using OFR2, a meta-GGA functional that takes the density's Laplacian in place of the orbitals' kinetic energy, with spin. DFT starts from a learned potential's guess (PET-MAD or PET-OMat) where that lies near the starting structure, and from the starting structure too where the guess goes far. A few collinear magnetic orders are tried wherever a moment survives, and the relaxation keeps the starting symmetry unless such an order lowers it. All this is at 0 K, for perfectly ordered crystals, without zero-point energy, spin–orbit coupling, a Hubbard U or long-range dispersion forces. VASP gives the energies, forces and stresses, and our own optimiser moves the atoms and the cell, with the stress corrected for the finite cutoff. In our tests 14 of 17 magnets with up to four atoms gave a result, for 4 to 38 core-hours each, and most larger ones hadn't after three hours on 16 CPUs. Its stress missed its energy's slope by enough to move the volumes of elemental H, Mn and Fe by 4 to 5%, and its forces on Zr were noisy by up to 0.08 eV/Å. Two elements that it doesn't take here converged in it to energies that seem too low by over 0.1 eV per atom, and a compound could do the same.", "caveats": ["In our tests this functional took one or more elements, which it isn't run on, to energies that seem too low by over 0.1 eV per atom. A compound could do the same."]}, "values": {"volume_Å3_per_atom": 17.39, "density_g_per_cm3": 4.06, "formation_energy_eV_per_atom": -0.92, "band_gap_eV": 1.1, "least_direct_gap_eV": 1.2, "magnetic_order": "antiferromagnetic", "net_spin_moment_μB_per_formula_unit": 0.0, "largest_atomic_spin_moment_μB": 2.59}, "structure": {"origin_choice": 2, "cell": {"a": 9.912}, "sites": [["Zn", "8a", 0.125, 0.125, 0.125], ["Cr", "16d", 0.5, 0.5, 0.5], ["S", "32e", 0.2595, 0.2595, 0.2595]], "relaxed_in": "OFR2", "starting_structure": "a measured one from the Crystallography Open Database", "before_relaxation": {"space_group": "Fd-3m", "origin_choice": 2, "cell": {"a": 9.974}, "sites": [["Zn", "8a", 0.125, 0.125, 0.125], ["Cr", "16d", 0.5, 0.5, 0.5], ["S", "32e", 0.2596, 0.2596, 0.2596]]}}, "measured": ["Measured at an unlisted temperature: a = 9.974 Å (Wittlinger et al., Physics and Chemistry of Minerals, 1997; COD 9006521). The relaxed volume is 1.9% smaller. In the measured cell, the relaxed fractional coordinates put every atom within 0.01 Å of its measured place."], "notes_on_the_results": {"notes": ["Relaxed ZnCr₂S₄: space group Fd-3m, 14 atoms in the primitive cell, 17.39 Å³ per atom, 4.06 g/cm³", "Neighbours: Zn has 4 S at 2.31 Å [ZnS₄ tetrahedron]. Cr has 6 S at 2.39 Å [CrS₆ octahedron, angles 85 to 95°]. S has 1 Zn at 2.31 Å and 3 Cr at 2.39 Å. The shortest Cr–Cr distance is 3.50 Å.", "Formation energy: −0.920 eV per atom, from hcp Zn (space group P6_3/mmc), antiferromagnetic bcc Cr (space group Im-3m) and orthorhombic S₈ (space group Fddd).", "Magnetism: antiferromagnetic, with no net moment. Spins are opposed in 1/3 of the Cr–Cr pairs at 3.50 Å. The spins form (100) layers 2.5 Å apart, two up and two down. The moments within atomic spheres, whose radii are about 0.4 of each atom's shortest bond and so grow with it, are Cr ±2.59; S ±0.04 and 0.00 μB.", "This is the lowest state found from six collinear starts. On the structure relaxed from parallel spins, rougher runs with fewer k-points give the states these energies in meV per Cr, by the share of Cr–Cr pairs that are opposed: this order (1/3 at 3.51 Å and 2/3 at 6.08 Å), −10.1; 2/3 at 3.51 Å and 1/3 at 6.08 Å, −4.5; parallel, 0; half at 3.51 Å and half at 6.08 Å, +3.9. With each relaxed and with the full k-points, this state lies 13.8 meV per Cr below parallel spins. The list leaves out further states, from +5.5 up.", "This order strains the crystal by up to 0.3% and shifts atoms by up to 0.02 Å, which is averaged out in the structure above.", "Band gap (OFR2): 1.10 eV, indirect. The least direct gap is 1.20 eV. That is in the zone of the magnetic cell, which is twice as large as the crystal's primitive cell and folds its bands."]}, "run_times": {"this_calculation": ["VASP, OFR2 single point, 5 runs (14 atoms, light settings): from 4.0 min (3×3×3 k-mesh, spin-polarised) to 6.2 min (4×4×4 k-mesh, spin-polarised) on 4 vCPUs, summing to 25 min.", "VASP, OFR2 single point, 6 runs (spin-polarised): from 5.1 min (14 atoms, 128 k-points) to 11 min (28 atoms, 32 k-points, light settings) on 16 vCPUs, summing to 46 min.", "The learned potential PET-OMat, finite-difference Hessian to precondition DFT's relaxation, 2 runs: 9 s (28 atoms) and 10 s (14 atoms) on 4 vCPUs.", "VASP, OFR2 relaxation, 2 runs (spin-polarised): 12 min (14 atoms, 4×4×4 k-mesh, 3 steps) and 33 min (28 atoms, 18 k-points, 4 steps) on 16 vCPUs (AMD EPYC).", "VASP, OFR2 single point with band energies (28 atoms, 54 k-points, bands at 47 k-points, spin-polarised): 22 min on 16 vCPUs (Intel Xeon).", "Together these used 32 vCPU-hours."]}}